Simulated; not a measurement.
{"formula": "V2WAl", "space_group": "Ama2", "property": "Bader charges", "method": {"name": "r²SCAN, with Bader's analysis of the density", "program": "our DFT code", "known_error": "In our tests on over 100 crystals, our DFT code's and VASP's mean charges of an element differed by 0.01 e in the median, and by about 0.3 e at most, in perchlorates, where our DFT code's match a calculation with all the electrons."}, "notes": ["Sites are numbered by element in the order of the structure's list, and are given only where an element's atoms differ by 0.05 e or more.", "A Bader charge is not an oxidation state: in a salt it's usually smaller, and in an alloy it also counts how the atoms share the space.", "Our own script averages the atoms' charges, and gives any maximum of the density on a bond between two like atoms of a non-metal or metalloid to those atoms.", "Electrons between the atoms, as in an electride, count as an atom's unless the density has a maximum there.", "The values leave out spin–orbit coupling."], "caution": "The crystal's structure or ground state is in some doubt; see the notes after the results.", "structure": {"cell": {"a": 4.807, "b": 6.825, "c": 6.95}, "sites": [["V", "4a", 0, 0, 0], ["V", "4b", 0.25, 0.1327, 0.3894], ["W", "4b", 0.25, 0.374, 0.1315], ["Al", "4b", 0.25, 0.257, 0.7573]], "relaxed_in": "r²SCAN", "starting_structure": "a calculated one from the Open Quantum Materials Database"}, "values": {"mean_charges_e": {"V": 0.5, "W": -1.75, "Al": 0.76}, "charges_of_unlike_sites_e": {"V1": 0.42, "V2": 0.57}, "mean_basin_volumes_Å3": {"V": 11.9, "W": 23.0, "Al": 10.1}}, "ground_state": {"method": "r²SCAN", "program": "our DFT code", "energy_above_hull_meV_per_atom": 71, "magnetic_order": "ferromagnetic"}, "notes_on_the_results": {"notes": ["The remaining notes are on the crystal's structure and ground state.", "DFT often gives a metal weak moments that the real one lacks, so this one's may not be real."]}, "run_times": {"this_property": ["Our DFT code, r²SCAN single point with Bader charges (8 atoms, 800 k-points, spin-polarised): 61 s on 16 vCPUs (AMD EPYC)."]}}